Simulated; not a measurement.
{"formula": "Y3NbPt12", "space_group": "P4/mmm", "property": "orbital make-up of the electronic states", "method": {"name": "r²SCAN, with Löwdin's projections of the states", "program": "our DFT code", "known_error": "In our tests on 61 crystals, our DFT code and VASP agreed within 0.05 eV on a centre and 1 point on a share nine times in ten, but another choice of orbitals often changes a share by 10 to 60% of itself, and typically moves a centre by 0.1 eV, or by 0.3 for an early metal's d and 0.7 for a metal's p."}, "notes": ["Our DFT code projects the states on free atoms' orbitals, made orthogonal by Löwdin's method, and our own script averages over energy, so counts and shares are approximate.", "A shell's centre is the mean energy of the middle 80% of its filled states, over all its element's atoms, and its marks are the means around their 10% and 90% points. Its count includes its share of the bonds, so a formally empty shell has one too.", "Energies are from the Fermi level, and states are counted down to −12 eV, or −17 for Y 4d and Nb 4d. A shell may have gaps between its marks, so its centre is a mean and needn't be a level. Weight in a distant band can pull a mark far out, and the centre too.", "Densities of states are of both spins, and are converged to about 5%, except beside narrow peaks and in dips. Those at the Fermi level are averaged over about 0.1 eV, so beside a steep edge they take in its tail.", "The rest of the states lies in shells that aren't named, such as most elements' outer s, or in no orbital, as between the atoms. Most metals' empty p shells aren't projected on, so their neighbours' counts and shares take in part of that weight.", "The d shell of Y is wide enough to take in part of the neighbours' states, so its weight in the filled states and at the Fermi level can be too high.", "These states are calculated without spin–orbit coupling, which would split Pt 5d."], "values": {"filled_shells": {"Y 4d": {"electrons_per_atom": 2.2, "centre_eV": -3.43, "lower_mark_eV": -5.7, "upper_mark_eV": -0.8}, "Nb 4d": {"electrons_per_atom": 4.0, "centre_eV": -3.91, "lower_mark_eV": -6.4, "upper_mark_eV": -1.0}, "Pt 5d": {"electrons_per_atom": 9.0, "centre_eV": -3.27, "lower_mark_eV": -5.5, "upper_mark_eV": -1.1}}, "states_at_the_fermi_level_per_eV_per_atom": 0.43, "mean_states_per_eV_per_atom_in_ranges_from_the_fermi_level": {"−1.5 to 0 eV": 0.78, "−0.3 to 0 eV": 0.66, "0 to 0.3 eV": 0.27, "0 to 1.5 eV": 0.41}, "shares_at_the_fermi_level_percent": {"Pt 5d": 79, "Y 4d": 6, "Nb 4d": 3, "the rest": 12}, "states_at_the_fermi_level_per_eV_per_atom_of_its_element": {"Y 4d": 0.13, "Nb 4d": 0.21, "Pt 5d": 0.46}}, "structure": {"cell": {"a": 4.064, "c": 16.274}, "sites": [["Y", "1a", 0, 0, 0], ["Y", "2g", 0, 0, 0.2514], ["Nb", "1b", 0, 0, 0.5], ["Pt", "1c", 0.5, 0.5, 0], ["Pt", "1d", 0.5, 0.5, 0.5], ["Pt", "2h", 0.5, 0.5, 0.2563], ["Pt", "4i", 0, 0.5, 0.1273], ["Pt", "4i", 0, 0.5, 0.385]], "relaxed_in": "r²SCAN", "starting_structure": "a calculated one from the Alexandria database"}, "ground_state": {"method": "r²SCAN", "program": "our DFT code", "energy_above_hull_meV_per_atom": 0, "magnetic_order": "none"}, "notes_on_the_results": {"notes": ["Within 1.5 eV of the Fermi level the density of states, per eV and atom and averaged over about 0.1 eV, is highest (0.98) at the lower end of that range. Within 1.5 eV of the Fermi level it is lowest (0.13) at +0.40 eV."]}, "run_times": {"this_property": ["Our DFT code, r²SCAN single point with density of states (16 atoms, 243 k-points, 1,024-point k-mesh for the density of states): 26 s on 16 vCPUs (AMD EPYC)."]}}